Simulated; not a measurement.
{"material": "amorphous SiO₂/largely crystalline HfO₂ with an oxide layer of 50% Ce and 50% Sn", "family": "dipole layers between amorphous silica and largely crystalline hafnia", "design": {"dopant": "Sn", "codopant": "Ce", "share": 50}, "added_cations_1e14_per_cm2": {"Ce": 3.63, "Sn": 3.63}, "method": "Learned potentials made this structure. NEP89 quenched the two films, and PET-MAD relaxed them, and then, with every mass set to 25 u, melted the middle of the stack at 5000 K, held it at 3200 K for 4.5 ps, cooled it to 1400 K in 9 ps and then to 100 K, and relaxed it. r²SCAN at 500 eV (PAW, Γ point, dipole correction) then relaxed it for up to 12 steps, towards 0.12 eV/Å. Atoms tagged 0 stayed where the potentials put them, and those tagged 2 moved as one body. The undoped stacks' and crystalline oxides' values were calculated beforehand in the DFT code, with the same PAW files. A threshold shift is the vacuum step of a blank, which is the same stack with a layer of HfO₂, less this stack's.", "check_against_measurements": "This method missed its check: for six elements, differences between mean shifts were 0.32 V off, where 0.25 was allowed and predicting no change gives 0.44. That supports a large change's direction, and not its size. The other quantities are unchecked. No measured shift was compared for Ce. No measured shift was compared for Sn.", "limits": "There is no silicon channel, gate metal or fixed charge, and the layer was put at the interface by hand. The potentials have no explicit long-range electrostatics. PET-MAD's energies favour large dipoles more than r²SCAN's do, so it probably exaggerates differences between layers. The slab's free faces can set its gap. The melt's height is fixed by an assumed volume for each oxide, which the added thickness mostly repeats.", "note": "This is one small glass. Its step scatters from glass to glass by 0.6 to 1.2 V, depending on the layer, so only the mean of many is a prediction. A state's shares are as the DFT code divides it among the atoms, and another division would give other shares.", "zero_of_the_shifts": "The blank only adds HfO₂ to HfO₂, which should shift nothing, yet its vacuum step lies 0.26 ± 0.05 V from that of the stack with no layer, for an unknown cause. So the zero of these shifts is unsure by about that much, and those from the blank were mostly more negative than the measured ones.", "threshold_shift_of_all_cells_V": {"mean": -0.331, "standard_error": 0.055, "cells": 119, "mean_from_the_stack_with_no_layer": -0.073}, "r2SCAN": {"vacuum_step_hafnia_less_silica_eV": -1.549, "slab_gap_eV": 1.216, "highest_filled_state_shares": {"O": 0.95, "Si": 0.0, "Hf": 0.05, "Sn": 0.0, "Ce": 0.0}, "lowest_empty_state_shares": {"O": 0.04, "Si": 0.0, "Hf": 0.0, "Sn": 0.0, "Ce": 0.96}, "threshold_shift_V": -0.125, "largest_force_left_eV_per_angstrom": 0.114, "dopants": {"Ce": {"effective_coordination_number": 5.39, "oxygen_bond_angstrom": 2.254, "share_of_its_oxygens_on_Si": 0.45, "share_of_its_oxygens_on_Hf": 0.4}, "Sn": {"effective_coordination_number": 4.92, "oxygen_bond_angstrom": 2.023, "share_of_its_oxygens_on_Si": 0.38, "share_of_its_oxygens_on_Hf": 0.31}}, "Si_O_Si_bridges": 41, "oxygens_on_one_Si": 14, "O_O_bonds": 0}, "structure_from_the_learned_potentials": {"cell_angstrom": [10.5, 10.5, 30.0], "elements": "O O O Si O O O Si Si Si O O O O Si O O O O O O O O O O Si Si O O O Si Si O Si O O Si O O O Si Si Si O Si O O Si O O O O O O O O Si O Si O O Si Si O Si O Si Si O Si O O O Hf O O Hf O O Hf O O O Hf O O Hf Hf Hf O O Hf Hf O O O Hf Hf O O O O O O O Hf O Hf Hf Hf O O O O O O O Hf O O Hf O O Hf O Hf O O O Hf Hf O Hf O O O O O O O O Hf Hf O Sn O O O Ce Sn Ce O Sn O O O O Ce O O O O Sn O O O Ce O", "tags": "100111011010110110000010100110101110001000001010011100100010110000110111221221111112122221112211212222122111121212221111221121111111212112222121111111111111111111111111", "positions_angstrom": [[6.268, 10.169, 12.51], [8.244, 7.063, 5.377], [1.873, 1.411, 7.196], [9.712, 4.438, 13.874], [0.452, 5.451, 13.628], [2.414, 6.139, 10.346], [1.326, 9.439, 7.465], [6.806, 5.652, 11.12], [0.18, 3.079, 9.571], [7.905, 9.722, 8.672], [3.525, 8.343, 11.827], [9.821, 8.393, 6.655], [5.305, 6.198, 11.442], [9.312, 3.308, 12.812], [4.308, 3.884, 6.585], [2.003, 4.827, 19.28], [5.892, 1.64, 10.893], [9.495, 9.501, 9.002], [7.973, 9.884, 5.461], [5.726, 4.216, 5.862], [7.394, 2.097, 5.729], [3.8, 10.243, 7.69], [10.458, 0.966, 13.264], [7.485, 3.846, 7.778], [7.344, 5.783, 9.581], [7.238, 3.66, 6.165], [0.405, 1.994, 6.945], [0.108, 2.184, 10.91], [6.712, 4.042, 11.414], [1.698, 5.361, 7.932], [4.002, 3.141, 14.282], [2.68, 9.256, 8.313], [1.796, 3.445, 9.472], [2.397, 9.42, 11.412], [1.845, 10.091, 14.477], [7.784, 0.582, 7.791], [1.443, 4.853, 6.401], [3.001, 4.612, 5.891], [2.686, 2.269, 19.594], [8.394, 4.509, 5.387], [8.338, 4.94, 8.636], [3.43, 1.327, 7.585], [1.965, 6.646, 8.871], [0.536, 7.417, 8.928], [6.915, 0.442, 11.274], [4.382, 4.26, 8.189], [9.559, 4.276, 9.566], [0.031, 8.687, 8.057], [7.431, 8.528, 7.633], [2.352, 9.688, 9.835], [3.244, 4.55, 14.092], [8.34, 1.083, 11.68], [0.649, 3.451, 6.308], [0.347, 5.81, 5.598], [7.074, 9.908, 10.031], [4.195, 2.248, 6.498], [9.213, 5.822, 5.913], [9.158, 5.789, 7.54], [5.458, 3.046, 11.538], [9.852, 1.128, 6.065], [5.951, 7.985, 13.943], [9.658, 1.866, 12.166], [8.248, 0.815, 6.237], [3.086, 7.684, 8.252], [8.273, 8.459, 6.218], [10.147, 2.132, 8.34], [5.886, 9.598, 13.958], [3.449, 3.447, 9.372], [3.798, 1.894, 9.058], [3.078, 0.366, 13.705], [2.866, 0.325, 12.122], [4.12, 3.716, 10.837], [9.267, 1.032, 22.348], [5.343, 9.868, 23.048], [4.178, 10.441, 19.527], [4.069, 2.726, 24.246], [5.542, 6.189, 22.736], [5.083, 7.854, 18.47], [9.67, 7.868, 21.989], [2.262, 0.105, 19.086], [7.168, 4.416, 19.013], [10.242, 8.127, 18.817], [9.68, 3.803, 18.275], [2.963, 7.751, 23.992], [8.564, 10.026, 17.831], [1.175, 4.402, 22.553], [5.436, 2.656, 22.706], [7.896, 0.989, 23.884], [0.505, 6.398, 22.536], [7.928, 1.799, 19.831], [8.749, 8.8, 13.348], [5.981, 0.805, 20.031], [2.722, 4.405, 23.855], [3.524, 9.706, 24.441], [9.029, 3.848, 22.089], [7.32, 6.939, 21.621], [0.104, 2.6, 22.813], [9.498, 0.574, 19.528], [6.142, 8.137, 23.537], [6.991, 5.976, 24.233], [3.929, 4.309, 22.21], [6.457, 4.374, 22.329], [10.212, 3.728, 15.283], [8.857, 9.51, 23.846], [1.268, 8.346, 23.083], [1.051, 3.148, 18.734], [2.427, 8.567, 19.426], [4.284, 8.282, 20.19], [5.727, 3.232, 17.306], [8.118, 7.61, 23.407], [4.539, 4.419, 18.432], [9.265, 2.659, 24.365], [6.255, 5.191, 16.729], [1.592, 2.735, 24.418], [1.693, 6.16, 24.297], [1.247, 0.743, 22.877], [1.811, 6.688, 21.041], [8.74, 3.816, 20.083], [5.793, 9.434, 21.015], [0.12, 8.761, 15.654], [10.354, 9.839, 22.284], [3.996, 7.779, 22.334], [2.496, 7.231, 14.6], [1.26, 6.795, 19.195], [6.28, 0.046, 24.623], [8.646, 7.552, 20.203], [2.379, 10.202, 17.086], [0.535, 1.176, 18.146], [2.877, 1.904, 14.218], [3.708, 4.016, 20.177], [7.603, 0.793, 16.55], [4.887, 6.119, 20.446], [8.029, 4.302, 23.731], [7.792, 7.006, 18.446], [6.56, 0.928, 22.319], [9.809, 5.832, 20.273], [9.43, 0.937, 15.733], [6.79, 2.741, 24.214], [9.421, 6.035, 23.743], [3.946, 0.93, 22.37], [4.148, 6.017, 24.255], [5.901, 6.084, 18.564], [2.822, 1.125, 24.016], [10.436, 2.526, 20.414], [0.012, 9.475, 13.614], [0.705, 10.36, 20.446], [8.686, 9.596, 20.582], [5.215, 2.568, 20.56], [8.455, 4.925, 16.726], [2.171, 8.561, 16.043], [3.393, 6.326, 12.241], [7.862, 6.415, 12.042], [7.775, 7.165, 13.857], [7.53, 2.824, 16.449], [10.235, 6.19, 16.852], [4.362, 10.109, 14.286], [8.372, 5.241, 14.372], [1.578, 5.381, 15.573], [1.758, 3.304, 16.786], [0.974, 8.908, 11.995], [6.067, 1.27, 17.98], [2.202, 6.95, 17.275], [9.248, 8.131, 17.069], [7.941, 7.349, 15.85], [4.671, 2.925, 15.719], [6.757, 10.294, 15.136], [0.789, 1.611, 15.799], [5.06, 2.834, 13.1]]}, "structure_after_r2SCAN": {"cell_angstrom": [10.5, 10.5, 30.0], "elements": "O O O Si O O O Si Si Si O O O O Si O O O O O O O O O O Si Si O O O Si Si O Si O O Si O O O Si Si Si O Si O O Si O O O O O O O O Si O Si O O Si Si O Si O Si Si O Si O O O Hf O O Hf O O Hf O O O Hf O O Hf Hf Hf O O Hf Hf O O O Hf Hf O O O O O O O Hf O Hf Hf Hf O O O O O O O Hf O O Hf O O Hf O Hf O O O Hf Hf O Hf O O O O O O O O Hf Hf O Sn O O O Ce Sn Ce O Sn O O O O Ce O O O O Sn O O O Ce O", "tags": "100111011010110110000010100110101110001000001010011100100010110000110111221221111112122221112211212222122111121212221111221121111111212112222121111111111111111111111111", "positions_angstrom": [[6.307, 10.246, 12.518], [8.244, 7.063, 5.377], [1.873, 1.411, 7.196], [9.876, 4.503, 13.802], [0.668, 5.438, 13.519], [2.405, 6.151, 10.344], [1.326, 9.439, 7.465], [6.804, 5.719, 11.103], [0.193, 3.092, 9.554], [7.905, 9.722, 8.672], [3.525, 8.382, 11.843], [9.821, 8.393, 6.655], [5.292, 6.233, 11.412], [9.379, 3.388, 12.765], [4.308, 3.884, 6.585], [2.217, 4.913, 19.193], [5.955, 1.696, 10.853], [9.495, 9.501, 9.002], [7.973, 9.884, 5.461], [5.726, 4.216, 5.862], [7.394, 2.097, 5.729], [3.8, 10.243, 7.69], [10.518, 1.065, 13.257], [7.485, 3.846, 7.778], [7.357, 5.813, 9.57], [7.238, 3.66, 6.165], [0.405, 1.994, 6.945], [0.149, 2.194, 10.888], [6.738, 4.113, 11.418], [1.698, 5.361, 7.932], [4.133, 3.185, 14.292], [2.68, 9.256, 8.313], [1.81, 3.466, 9.469], [2.429, 9.486, 11.411], [1.917, 10.194, 14.455], [7.784, 0.582, 7.791], [1.443, 4.853, 6.401], [3.001, 4.612, 5.891], [2.897, 2.355, 19.534], [8.394, 4.509, 5.387], [8.338, 4.94, 8.636], [3.43, 1.327, 7.585], [1.965, 6.646, 8.871], [0.536, 7.417, 8.928], [6.957, 0.49, 11.264], [4.382, 4.26, 8.189], [9.558, 4.276, 9.564], [0.031, 8.687, 8.057], [7.431, 8.528, 7.633], [2.368, 9.712, 9.833], [3.409, 4.613, 14.12], [8.376, 1.135, 11.692], [0.649, 3.451, 6.308], [0.347, 5.81, 5.598], [7.098, 9.929, 10.046], [4.195, 2.248, 6.498], [9.213, 5.822, 5.913], [9.158, 5.789, 7.54], [5.506, 3.089, 11.516], [9.852, 1.128, 6.065], [6.023, 8.056, 13.972], [9.699, 1.925, 12.147], [8.248, 0.815, 6.237], [3.086, 7.684, 8.252], [8.273, 8.459, 6.218], [10.147, 2.132, 8.34], [5.948, 9.666, 13.966], [3.461, 3.446, 9.371], [3.798, 1.894, 9.058], [3.163, 0.441, 13.684], [2.945, 0.388, 12.103], [4.145, 3.723, 10.831], [9.53, 1.123, 22.296], [5.607, 9.96, 22.997], [4.373, 10.523, 19.512], [4.333, 2.817, 24.195], [5.806, 6.28, 22.684], [5.302, 7.951, 18.41], [9.934, 7.963, 21.923], [2.478, 0.17, 19.021], [7.386, 4.477, 18.926], [10.457, 8.212, 18.737], [9.911, 3.923, 18.219], [3.226, 7.843, 23.941], [8.721, 10.096, 17.801], [1.438, 4.493, 22.502], [5.7, 2.747, 22.654], [8.16, 1.08, 23.833], [0.769, 6.489, 22.484], [8.142, 1.898, 19.775], [8.826, 8.876, 13.347], [6.183, 0.892, 20.0], [2.986, 4.496, 23.804], [3.787, 9.798, 24.39], [9.291, 3.943, 22.032], [7.573, 7.02, 21.568], [0.368, 2.691, 22.761], [9.702, 0.665, 19.492], [6.406, 8.228, 23.486], [7.255, 6.068, 24.182], [4.192, 4.4, 22.159], [6.721, 4.466, 22.278], [10.35, 3.77, 15.212], [9.12, 9.601, 23.795], [1.532, 8.438, 23.032], [1.271, 3.228, 18.687], [2.648, 8.64, 19.354], [4.506, 8.372, 20.139], [5.911, 3.302, 17.285], [8.381, 7.702, 23.356], [4.75, 4.509, 18.4], [9.529, 2.75, 24.314], [6.442, 5.256, 16.667], [1.855, 2.826, 24.367], [1.957, 6.251, 24.246], [1.51, 0.834, 22.826], [2.084, 6.761, 20.986], [8.962, 3.914, 20.024], [6.035, 9.514, 20.952], [0.261, 8.835, 15.635], [10.618, 9.93, 22.233], [4.26, 7.87, 22.283], [2.59, 7.294, 14.549], [1.475, 6.877, 19.157], [6.544, 0.137, 24.572], [8.88, 7.65, 20.164], [2.574, 10.272, 17.029], [0.715, 1.261, 18.066], [2.98, 1.978, 14.216], [3.92, 4.113, 20.143], [7.726, 0.834, 16.527], [5.128, 6.212, 20.39], [8.292, 4.394, 23.68], [8.004, 7.064, 18.419], [6.823, 1.019, 22.268], [10.056, 5.933, 20.204], [9.551, 0.949, 15.671], [7.054, 2.832, 24.163], [9.685, 6.126, 23.692], [4.21, 1.021, 22.319], [4.411, 6.108, 24.204], [6.101, 6.171, 18.508], [3.086, 1.216, 23.965], [10.65, 2.613, 20.344], [0.062, 9.589, 13.631], [0.929, 10.442, 20.384], [8.907, 9.69, 20.537], [5.428, 2.664, 20.504], [8.623, 4.973, 16.662], [2.314, 8.644, 15.981], [3.376, 6.361, 12.238], [7.835, 6.515, 12.027], [7.849, 7.251, 13.844], [7.709, 2.865, 16.414], [10.408, 6.272, 16.73], [4.421, 10.166, 14.297], [8.586, 5.367, 14.321], [1.717, 5.452, 15.556], [1.908, 3.382, 16.714], [0.999, 9.022, 12.005], [6.241, 1.342, 17.956], [2.372, 7.029, 17.211], [9.396, 8.192, 17.033], [8.067, 7.431, 15.83], [4.832, 2.96, 15.714], [6.831, 10.36, 15.137], [0.894, 1.688, 15.768], [5.154, 2.856, 13.087]]}, "run_times": ["melt and quench of 2 cells with the learned potential PET-MAD, 64 runs (168 atoms): 2,200 to 5,643 s each on 4 vCPUs (AMD EPYC, Intel Xeon).", "r²SCAN relaxation, 127 runs (168 atoms): 482 to 7,716 s each on 16 vCPUs (AMD EPYC, Intel Xeon).", "HSE06 single point, 4 runs (168 atoms): 494 to 1,278 s each on 16 vCPUs (AMD EPYC, Intel Xeon)."]}